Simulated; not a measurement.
{"formula": "Rh2O3", "space_group": "R-3c", "property": "relaxed structure and ground state", "method": {"name": "PBE+D3", "program": "dft", "in_general": "The crystal is relaxed with density functional theory in a plane-wave PAW code, using PBE+D3, with spin. That is PBE, a GGA functional, with the D3(BJ) correction for dispersion forces. DFT starts from a learned potential's guess (PET-MAD or PET-OMat) where that lies near the starting structure, and from the starting structure too where the guess goes far. A few collinear magnetic orders are tried wherever a moment survives, and the relaxation keeps the starting symmetry unless such an order lowers it. All this is at 0 K, for perfectly ordered crystals, without zero-point energy, spin–orbit coupling or a Hubbard U."}, "structure": {"cell": {"a": 5.151, "c": 13.909}, "sites": [["Rh", "12c", 0, 0, 0.1505], ["O", "18e", 0.3002, 0, 0.25]], "relaxed_in": "PBE+D3", "starting_structure": "a calculated one from the Materials Project", "before_relaxation": {"space_group": "R-3c", "cell": {"a": 5.143, "c": 13.887}, "sites": [["Rh", "12c", 0, 0, 0.1508], ["O", "18e", 0.2999, 0, 0.25]]}}, "values": {"volume_Å3_per_atom": 10.65, "density_g_per_cm3": 7.91, "formation_energy_eV_per_atom": -0.67, "band_gap_eV": 0.6, "least_direct_gap_eV": 0.85, "magnetic_order": "none"}, "notes_on_the_results": {"notes": ["Relaxed Rh₂O₃: space group R-3c, 10 atoms in the primitive cell, 10.65 Å³ per atom, 7.91 g/cm³", "Neighbours: Rh has 6 O (3 at 2.04 and 3 at 2.07 Å) [RhO₆ octahedron, angles 80 to 101°]. O has 4 Rh (2 at 2.04 and 2 at 2.07 Å). The shortest Rh–Rh distance is 2.77 Å.", "Formation energy: −0.670 eV per atom, from fcc Rh (space group Fm-3m) and O₂ molecules.", "Magnetism: no moments survive from a start with parallel spins.", "Band gap (PBE+D3): 0.60 eV, indirect, from Γ to the zone-boundary point k = (0, 0.5, 1). The least direct gap is 0.85 eV, at a point near k = (0, 0.15, 0.17). Here k is in the reciprocal axes of the conventional cell."]}, "run_times": {"this_calculation": ["PBE+D3 single point, 3 runs (10 atoms): from 3 s (7×7×7 k-mesh) to 6 s (8×8×8 k-mesh) on 4 vCPUs (Intel Xeon), summing to 15 s.", "PBE+D3 relaxation (10 atoms, 6×6×6 k-mesh, 6 steps): 18 s on 4 vCPUs (Intel Xeon).", "PBE+D3 single point with band energies, 2 runs (10 atoms, 6×6×6 k-mesh): 5 s (bands at 27 k-points) and 9 s (bands at 163 k-points) on 4 vCPUs (Intel Xeon).", "s-dftd3, D3 dispersion energies at several volumes (10 atoms): 1 s on 4 vCPUs (Intel Xeon).", "Together these used 3.2 vCPU-minutes."]}}